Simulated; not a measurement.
{"formula": "K3La2YO6", "space_group": "C2/m", "property": "electric field gradients and quadrupole couplings", "method": {"name": "r²SCAN", "program": "dft", "known_error": "In our tests on 74 crystals, 83 quadrupole couplings of various elements lay typically 10% from the measured ones, and within 25% four times in five, though small ones can be far off."}, "notes": ["The gradients are for atoms at rest. Vzz is the tensor's principal value of largest size. A coupling is the size of eQVzz/h, for the isotope's tabulated quadrupole moment Q (Stone, IAEA, INDC(NDS)-0833, 2021). A site's number counts its element's sites in the structure's order.", "The remaining notes are on the crystal's structure and ground state.", "The gap in r²SCAN is typically 20 to 30% too narrow, by our tests."], "structure": {"cell": {"a": 6.284, "b": 10.889, "c": 6.556, "beta": 108.62}, "sites": [["K", "2a", 0, 0, 0], ["K", "4g", 0, 0.3367, 0], ["La", "4h", 0, 0.1668, 0.5], ["Y", "2d", 0, 0.5, 0.5], ["O", "4i", 0.2451, 0, 0.6902], ["O", "8j", 0.2226, 0.3409, 0.6911]], "relaxed_in": "r²SCAN", "starting_structure": "a calculated one from the Alexandria database"}, "values": {"sites": {"K1": {"Vzz_1e21_V_per_m2": -3.13, "asymmetry": 0.12, "isotope": "39K", "quadrupole_coupling_size_MHz": 4.56, "highest_NQR_line_MHz": 2.29}, "K2": {"Vzz_1e21_V_per_m2": -2.88, "asymmetry": 0.02, "isotope": "39K", "quadrupole_coupling_size_MHz": 4.19, "highest_NQR_line_MHz": 2.1}, "La": {"Vzz_1e21_V_per_m2": 19.9, "asymmetry": 0.02, "Vzz_axis": "at 61° to its shortest bond (to O)", "isotope": "139La", "quadrupole_coupling_size_MHz": 98.9, "highest_NQR_line_MHz": 21.2}, "Y": {"Vzz_1e21_V_per_m2": 6.67, "asymmetry": 0.03}, "O1": {"Vzz_1e21_V_per_m2": 1.01, "asymmetry": 0.63, "isotope": "17O", "quadrupole_coupling_size_MHz": 0.623, "highest_NQR_line_MHz": 0.175}, "O2": {"Vzz_1e21_V_per_m2": 1.09, "asymmetry": 0.62, "isotope": "17O", "quadrupole_coupling_size_MHz": 0.676, "highest_NQR_line_MHz": 0.19}}}, "ground_state": {"method": "r²SCAN", "program": "dft", "energy_above_hull_meV_per_atom": 9, "magnetic_order": "none"}, "run_times": {"this_property": ["r²SCAN single point with electric field gradients (12 atoms, 192 k-points): 29 s on 4 vCPUs (Intel Xeon)."]}}